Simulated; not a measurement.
{"formula": "ScZrCr4", "space_group": "I-4m2", "property": "Bader charges", "method": {"name": "r²SCAN, with Bader's analysis of the density", "program": "our DFT code", "known_error": "In our tests on over 100 crystals, our DFT code's and VASP's mean charges of an element differed by 0.01 e in the median, and by about 0.3 e at most, in perchlorates, where our DFT code's match a calculation with all the electrons."}, "notes": ["A Bader charge is not an oxidation state: in a salt it's usually smaller, and in an alloy it also counts how the atoms share the space.", "Our own script averages the atoms' charges, and gives any maximum of the density on a bond between two like atoms of a non-metal or metalloid to those atoms.", "Electrons between the atoms, as in an electride, count as an atom's unless the density has a maximum there.", "The remaining notes are on the crystal's structure and ground state.", "r²SCAN puts the magnetic metals Cr, Fe and Co too low in energy beside many of their compounds, so one that has been made can seem unstable, most of all where that element is among its competing phases.", "r²SCAN can give a metal moments that are too large, or that the real one lacks, and can choose the wrong order.", "r²SCAN's large moments on Cr made several metals' volumes over 5% too large in our tests."], "structure": {"cell": {"a": 5.457, "c": 6.925}, "sites": [["Sc", "2a", 0, 0, 0], ["Zr", "2c", 0, 0.5, 0.25], ["Cr", "8i", 0.2497, 0, 0.3756]], "relaxed_in": "r²SCAN", "starting_structure": "a calculated one from the Alexandria database"}, "values": {"mean_charges_e": {"Sc": 1.41, "Zr": 1.0, "Cr": -0.6}, "mean_basin_volumes_Å3": {"Sc": 12.0, "Zr": 17.8, "Cr": 18.3}}, "ground_state": {"method": "r²SCAN", "program": "our DFT code", "energy_above_hull_meV_per_atom": 157, "magnetic_order": "antiferromagnetic"}, "notes_on_the_results": {"notes": ["The remaining notes are on the crystal's structure and ground state.", "The crystal's relaxation began in space group F-43m with 6 atoms in the primitive cell, and didn't keep that symmetry."]}, "run_times": {"this_property": ["Our DFT code, r²SCAN single point with Bader charges (6 atoms, 10×10×10 k-mesh, spin-polarised): 34 s on 16 vCPUs (AMD EPYC)."]}}